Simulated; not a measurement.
{"formula": "Sr2CrWO6", "space_group": "I4/mmm", "property": "electric field gradients and quadrupole couplings", "method": {"name": "r²SCAN+U (U = 1 eV on Cr and 3 eV on W)", "program": "dft", "known_error": "In our tests on 74 crystals, none a known magnet or with a U, 83 quadrupole couplings lay typically 10% from the measured ones, but small ones can be far off, and in four salts with nearly degenerate d orbitals Fe's Mössbauer splittings were mostly 1.6 to 3 times too large."}, "notes": ["The gradients are for atoms at rest. Vzz is the tensor's principal value of largest size. A coupling is the size of eQVzz/h, for the isotope's tabulated quadrupole moment Q (Stone, IAEA, INDC(NDS)-0833, 2021). A site's number counts its element's sites in the structure's order.", "Spin–orbit coupling is left out, which can move the gradients at and beside W. In our tests it moved some heavy elements' by next to nothing, and Bi's in Bi₂Se₃ by over half.", "We haven't compared a gradient at W with measurement, so the known error doesn't cover it.", "The gradients are those of the magnetic state, whose order, uneven filling of the orbitals or slight distortion can give a site a gradient or an asymmetry that the structure's symmetry forbids. Where it makes a site's atoms differ, the largest is given. An NQR line leaves out the hyperfine field of that order, which would split it.", "The remaining notes are on the crystal's structure and ground state.", "The gap in r²SCAN+U may be too narrow, but a U on Mo or W can also open a gap in a crystal that is really a metal.", "The magnetic orders were compared without spin–orbit coupling, which is strong on W, and can change which is lowest.", "r²SCAN+U can choose the wrong magnetic order, or give one to a crystal that really has none."], "caution": "The crystal's structure or ground state is in some doubt; see the notes after the results.", "values": {"sites": {"Sr": {"Vzz_1e21_V_per_m2": -1.73, "asymmetry": 0.0, "isotope": "87Sr", "quadrupole_coupling_size_MHz": 12.8, "highest_NQR_line_MHz": 2.13}, "Cr": {"Vzz_1e21_V_per_m2": 1.15, "asymmetry": 0.0, "isotope": "53Cr", "quadrupole_coupling_size_MHz": 4.16, "highest_NQR_line_MHz": 2.08}, "W": {"Vzz_1e21_V_per_m2": 7.83, "asymmetry": 0.0}, "O1": {"Vzz_1e21_V_per_m2": 2.69, "asymmetry": 0.0, "Vzz_axis": "along c (along its bonds to Cr and W)", "isotope": "17O", "quadrupole_coupling_size_MHz": 1.67, "highest_NQR_line_MHz": 0.5}, "O2": {"Vzz_1e21_V_per_m2": 5.59, "asymmetry": 0.59, "Vzz_axis": "at right angles to c (along its bonds to Cr and W)", "isotope": "17O", "quadrupole_coupling_size_MHz": 3.46, "highest_NQR_line_MHz": 0.979}}}, "structure": {"cell": {"a": 5.614, "c": 7.72}, "sites": [["Sr", "4d", 0, 0.5, 0.25], ["Cr", "2a", 0, 0, 0], ["W", "2b", 0, 0, 0.5], ["O", "4e", 0, 0, 0.2539], ["O", "8h", 0.2483, 0.2483, 0]], "relaxed_in": "r²SCAN+U (U = 1 eV on Cr and 3 eV on W)", "starting_structure": "a calculated one from the Materials Project"}, "ground_state": {"method": "r²SCAN+U", "program": "dft", "energy_above_hull_meV_per_atom": 18, "magnetic_order": "antiferromagnetic"}, "notes_on_the_results": {"notes": ["By Löwdin's projections, O1's p orbital along the axis of Vzz holds 1.61 electrons, and the two across it 1.68 each on average; O2's p orbital along the axis of Vzz holds 1.58 electrons, and the two across it 1.72 each on average. These counts move charge from anions to cations, so they compare only between sites with like neighbours, and to about 0.03 electron. In our tests an imbalance of under 0.2 electron followed the gradient poorly.", "The remaining notes are on the crystal's structure and ground state.", "The lowest calculated mixture of competing phases rests on the fitted energy of W, with which that metal's compounds are usually off by 0.1 eV for each of its atoms, and seldom by over 0.3. Alloys and other metal-rich compounds of W are left out in r²SCAN+U, and one of them might lower the mixture.", "The electrons with a U may settle in several states, and this is the lowest that a search found in this cell."]}, "run_times": {"this_property": ["r²SCAN+U single point with electric field gradients (20 atoms, 150 k-points, spin-polarised): 36 s on 4 vCPUs (AMD EPYC).", "r²SCAN+U single point (20 atoms, 150 k-points, spin-polarised): 38 s on 4 vCPUs (AMD EPYC).", "Together these used 4.9 vCPU-minutes."]}}